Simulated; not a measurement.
{"formula": "BaSrNF", "space_group": "R3m", "property": "piezoelectric response", "method": {"name": "r²SCAN, from the Berry phases and stresses of strained cells, the Born charges and the vibrations at Γ, at 0 K", "program": "dft", "known_error": "In our tests of r²SCAN on three crystals like wurtzite, d₃₃ was 2 to 20% from the measured one, and a soft crystal's coefficients, or those whose electrons' and atoms' parts largely cancel, can be much further off."}, "notes": ["The coefficients are the independent ones of one domain, in Voigt's notation, with x along a and y in the plane of a and b. e is for a held strain, and d for a free crystal. Both change sign in the inverted crystal.", "The remaining notes are on the crystal's structure and ground state.", "The gap in r²SCAN is typically 20 to 30% too narrow, by our tests."], "values": {"largest_longitudinal_e_C_per_m2": 0.7, "largest_longitudinal_d_pC_per_N": 6.7, "largest_shear_d_pC_per_N": 8.1, "size_of_hydrostatic_d_pC_per_N": 8.6, "largest_longitudinal_g_mV_m_per_N": 51.2, "largest_thickness_coupling_k2_percent": 3.8, "largest_shear_thickness_coupling_k2_percent": 1.2, "largest_clamped_film_e31f_C_per_m2": 0.39, "largest_harvesting_figure_GPa": 0.77, "e_C_per_m2": {"e15": 0.01, "e22": 0.26, "e31": -0.26, "e33": -0.7}, "d_pC_per_N": {"d15": -1.0, "d22": 4.0, "d31": -0.9, "d33": -6.7}, "elastic_constants_GPa": {"C11": 105, "C12": 39.3, "C13": 18.6, "C33": 98.7, "C44": 7.5, "C14": -2.5}}, "structure": {"cell": {"a": 3.795, "c": 19.904}, "sites": [["Ba", "3a", 0, 0, 0], ["Sr", "3a", 0, 0, 0.1864], ["N", "3a", 0, 0, 0.5921], ["F", "3a", 0, 0, 0.776]], "relaxed_in": "r²SCAN", "starting_structure": "a calculated one from the Alexandria database"}, "ground_state": {"method": "r²SCAN", "program": "dft", "energy_above_hull_meV_per_atom": 16, "magnetic_order": "none"}, "notes_on_the_results": {"notes": ["The longitudinal e is largest in size along c, at −0.70 C/m². Of that, +0.02 comes from the electrons with the atoms held, and −0.72 from the atoms' shifts, to which the vibration at 147 cm⁻¹ (79% F and 18% Ba, by kinetic energy) gives −1.12.", "A plate's most nearly longitudinal thickness vibration has a coupling k² of up to 3.8%, with the plate's normal along c. Along it, the static permittivity with the cell held is 14.3, and the stiffness against stretching is 99 GPa. A shear thickness vibration's k² is up to 1.2%, with the normal along (x, y, z) = (0.40, 0.77, 0.49). Its motion is along (x, y, z) = (0.70, −0.46, 0.55), with an e of 0.24 C/m² in size and a stiffness at zero field of 25.2 GPa. The static permittivity along that normal is 21.0.", "In a film that its substrate holds in the plane, the transverse coefficient e₃₁,f, which is the charge on its faces for a stretch in the plane, is up to 0.39 C/m² in size, with the film's normal along (x, y, z) = (0.00, 0.95, 0.30). With that normal, e₃₁,f is −0.39 C/m² for a stretch along (x, y, z) = (1.00, 0.00, 0.00), against −0.12 for one across that. Of the −0.39, −0.43 comes from the electrons with the atoms held, and +0.04 from the atoms' shifts. The harvesting figure e₃₁,f²/ε is up to 0.77 GPa, with the normal along (x, y, z) = (0.00, 0.92, 0.39), where the film's relative permittivity is 21.9.", "In size, the largest longitudinal d is 6.7 pC/N, along c. The largest voltage coefficient g of a plate with electrodes on its faces, which is d over the free crystal's permittivity, both along its normal, is 51.2 mV m/N, along c. The largest shear coefficient of any cut is 8.1 pC/N in size, with the field along a, and the shear in a plane that contains the field. The hydrostatic coefficient, which is the polarisation that an equal pressure on all sides gives, is 8.6 pC/N in size. For a field along the polar axis, in whichever sense gives the larger result, the least of the three principal strain coefficients is 0.9 pC/N, so the crystal swells in every direction."]}, "run_times": {"this_property": ["r²SCAN DFPT Γ-point phonons, permittivity and Born charges with their ground state (4 atoms, 196 k-points, further k-points of its own for the field's response): 35 s on 4 vCPUs (AMD EPYC).", "r²SCAN single point with Berry-phase polarisation, 5 runs (4 atoms, 7×7×7 k-mesh): 8 to 15 s each on 4 vCPUs (AMD EPYC), summing to 58 s.", "Together these used 6.2 vCPU-minutes."]}}